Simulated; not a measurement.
{"formula": "AsP3", "space_group": "R3m", "property": "spin–orbit splittings at the band edges", "method": {"name": "r²SCAN with spin–orbit coupling", "program": "dft", "known_error": "In our tests on 11 semiconductors with no atom heavier than tellurium, r²SCAN's split-off energies were typically 5% under the measured ones (in Carrier and Wei, arXiv:cond-mat/0403409), while its gaps are usually too narrow, and its spin splittings have had only one test against measurement (Sakano et al., arXiv:1205.3005)."}, "notes": ["The bands, and so the gap, were made self-consistent with spin–orbit coupling, with no atom moved.", "Coordinates of k are in the reciprocal axes of the conventional cell."], "caution": "The crystal's structure or ground state is in some doubt; see the notes after the results.", "structure": {"cell": {"a": 3.354, "c": 28.281}, "sites": [["As", "3a", 0, 0, 0], ["P", "3a", 0, 0, 0.1642], ["P", "3a", 0, 0, 0.38], ["P", "3a", 0, 0, 0.5403]], "relaxed_in": "r²SCAN+rVV10", "starting_structure": "a calculated one from the Alexandria database"}, "values": {"r²SCAN_gap_without_the_coupling_eV": 0.26, "r²SCAN_gap_with_the_coupling_eV": 0.24, "valence_top_at": "Γ", "conduction_bottom_at": "near k = (0.38, 0, 0.65)", "valence_spin_splitting_meV": 0, "valence_spin_splitting_coefficient_α_eV_Å": "under 0.05", "conduction_spin_splitting_meV": 12}, "ground_state": {"method": "r²SCAN+rVV10", "program": "dft", "energy_above_hull_meV_per_atom": 79, "magnetic_order": "none"}, "notes_on_the_results": {"notes": ["Without the coupling, neither edge is a threefold level that lies clear of the other bands, so no split-off energy is given.", "Spins at the valence edge: the band's two branches lie within 1 meV of each other. Near Γ they have no splitting that is linear in k, or one with a coefficient under 0.05 eV Å. The fit gives about 0.018, which is too small to be resolved here.", "Spins at the conduction edge: the band's two branches lie 12 meV apart. The edge is a valley away from the k-points at which time reversal makes them meet, so it has no linear coefficient.", "The remaining notes are on the crystal's structure and ground state.", "The crystal's relaxation moved far from the starting structure.", "Another structure of this formula, one from Alexandria in space group Cm, lies 17 meV per atom below the crystal.", "In r²SCAN+rVV10, a gap as narrow as this crystal's is often half the real one, or less."]}, "run_times": {"this_property": ["r²SCAN single point, 2 runs (4 atoms): 4 s (98 k-points) and 6 s (432 k-points) on 4 vCPUs (Intel Xeon).", "r²SCAN single point with band energies, 3 runs (4 atoms, 338 k-points): from 7 s (bands at 27 k-points) to 10 s (bands at 141 k-points) on 4 vCPUs (Intel Xeon), summing to 24 s.", "r²SCAN+SOC single point with band energies (4 atoms, 169 k-points, with a search for the band edges over many further k-points): 9 s on 16 vCPUs (Intel Xeon).", "Together these used 4.7 vCPU-minutes."]}}